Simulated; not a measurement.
{"formula": "Np4Ru7Ge6", "space_group": "Im-3m", "property": "magnetic ground state among collinear orders", "method": {"name": "r²SCAN", "program": "dft", "known_error": "On compounds of Ce, Yb and the actinides in our tests, it told rightly whether a magnet has a net moment or is an antiferromagnet in 29 of 41, and gave moments to 30 of 43 that have no magnetic order."}, "notes": ["The moments are spins alone, and a site's is that within a sphere whose radius is about 0.4 of its atom's shortest bond.", "A label such as Ru1 counts that element's sites, in the structure's order.", "The values with spin–orbit coupling rest on a further run, with no atom moved and the spins started along c. All the others leave it out. A small change in an actinide's spin doesn't show that the coupling matters little.", "The polarisation is averaged over about 0.1 eV.", "A partly filled 5f shell has several states in r²SCAN, and a calculation can end in one that is up to 0.1 eV per atom above the lowest, with another gap and another ranking of the magnetic orders. In our tests, r²SCAN's volumes for metals with moments on uranium, plutonium or americium ran from 6% too small to 15% too large.", "The moments on neptunium are the spins alone, without the orbital moment, which opposes the spin and is usually as large or larger. The real moments on neptunium, and their order, may be quite different, and in many such metals they vanish.", "The fillings of the 5f orbitals in these states weren't compared, so some of the difference between them may not be a coupling of the spins.", "DFT can miss strong correlation in the 5f bands of neptunium, so the real states at the Fermi level may be quite different.", "r²SCAN can give a metal moments that are too large, or that the real one lacks, and can choose the wrong order."], "caution": "Some of these results are doubtful; see the notes after them.", "structure": {"cell": {"a": 8.321}, "sites": [["Np", "8c", 0.25, 0.25, 0.25], ["Ru", "2a", 0, 0, 0], ["Ru", "12d", 0.25, 0, 0.5], ["Ge", "12e", 0.3117, 0, 0]], "relaxed_in": "r²SCAN", "starting_structure": "a calculated one from the Open Quantum Materials Database"}, "values": {"magnetic_order": "ferrimagnetic", "kind_of_order_is_decided_in_this_method": true, "net_moment_μB_per_formula_unit": 11.04, "magnetisation_T": 0.45, "site_moments_μB": {"Np": 3.11, "Ru1": 0.31, "Ru2": -0.5}, "spin_polarisation_at_fermi_level_percent": 16, "with_spin_orbit": {"sizes_of_spin_moments_μB": {"Np": 2.86, "Ru": {"from": 0.28, "to": 0.46}}, "net_spin_moment_μB_per_formula_unit": 10.1}, "without_it_on_the_same_k_points": {"sizes_of_spin_moments_μB": {"Np": 3.1, "Ru": {"from": 0.29, "to": 0.51}}, "net_spin_moment_μB_per_formula_unit": 10.86}, "list_of_orders": [{"order": "parallel spins on Np with Ru2 opposed", "energy_meV_per_magnetic_atom": 0}, {"order": "spins opposed in 1/6 of the Np–Np pairs at 4.16 Å and 1/3 at 5.88 Å", "energy_meV_per_magnetic_atom": 33}, {"order": "spins opposed in 1/3 of the Np–Np pairs at 4.16 Å and half at 5.88 Å", "energy_meV_per_magnetic_atom": 65}, {"order": "spins opposed in 1/3 of the Np–Np pairs at 4.16 Å and 2/3 at 5.88 Å", "energy_meV_per_magnetic_atom": 74}, {"order": "spins opposed in all of the Np–Np pairs at 4.16 Å and none at 5.88 Å", "energy_meV_per_magnetic_atom": 100}]}, "ground_state": {"method": "r²SCAN", "program": "dft", "energy_above_hull_meV_per_atom": 0}, "notes_on_the_results": {"notes": ["By their coarse meshes of k-points, the list's energies can be several meV off.", "This is the lowest state found from seven collinear starts. The list's distances and energies, per Np, are from rougher runs with fewer k-points, on the structure relaxed from parallel spins. With the two compared states relaxed and with the full k-points, the best other state of short period whose large spins aren't parallel (spins opposed in 1/3 of the pairs at 4.16 Å and 2/3 at 5.88 Å) lies 68 meV per Np higher. An order that turns over less often, as with two layers up and two down, or unevenly, as with one spin in four, lies closer to parallel spins, at +27 meV per Np with the full k-points, but isn't counted as the best other state. The list leaves out further states, from +82 up.", "Spin–orbit coupling takes the ground state's density of states at the Fermi level from 0.50 to 0.62 per eV per atom."]}}